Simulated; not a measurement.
{"formula": "HgZnTe2", "space_group": "P-4m2", "property": "point defect", "of": {"defect": "Zn on Hg's site"}, "method": {"name": "HSE06 supercell at one k-point, with the atoms held where r²SCAN+rVV10 left them after a search in PBEsol, and corrected for its size", "program": "VASP 6.6.1, with our DFT code for the band gap and the permittivities, and pydefect 0.10.1 for the correction"}, "notes": ["An electron that might trap itself beside it wasn't sought. Only the nearest neighbours are listed, so longer bonds may be left out.", "The remaining notes are on the crystal's structure and ground state.", "The ground state's two gaps alone don't show whether spin–orbit coupling has inverted the bands.", "Without spin–orbit coupling, a narrow gap in r²SCAN+rVV10 of a compound of Sb, Te, Hg or Tl can be too wide as well as too narrow.", "With spin–orbit coupling a gap in r²SCAN+rVV10 is usually too narrow, unless the bands are inverted, so it needn't be nearer the real one than the gap without."], "caution": "Some of these results are doubtful; see the notes after them.", "values": {"host_band_gap_eV": 0.97, "stable_charges": [0], "transition_levels": []}, "structure": {"cell": {"a": 4.439, "c": 6.341}, "sites": [["Hg", "1a", 0, 0, 0], ["Zn", "1c", 0.5, 0.5, 0.5], ["Te", "2g", 0, 0.5, 0.2717]], "relaxed_in": "r²SCAN+rVV10", "starting_structure": "a calculated one from the Materials Project"}, "ground_state": {"method": "r²SCAN+rVV10", "program": "our DFT code", "energy_above_hull_meV_per_atom": 11, "magnetic_order": "none"}, "notes_on_the_results": {"notes": ["Charges from +2 to −2 were calculated, in a supercell of 48 atoms whose images lie 11.8 Å apart. There, at one mean-value k-point, away from Γ, VASP relaxed 15 defect structures with PBEsol, and then, with r²SCAN+rVV10, the best at each charge that the defect held. A relaxation stops, often at its first step in the second functional, once it is predicted to gain under 4 meV more in the first or 8 meV in the second, and that gain is counted. One that runs out of steps may have up to 50 meV left. The size correction (after Kumagai and Oba) uses a static permittivity of 14.2 to 17.1 by axis. Across a direct gap of only 0.54 eV that permittivity may be too large, and so the correction too small.", "VASP then ran HSE06 on one of the defect's structures and on the perfect cell, with the atoms held. Those are the states that were stable in r²SCAN or might become so, and the hybrid hasn't tested any other charge. The valence-band top is the perfect cell's highest level, moved by r²SCAN's step from its k-point to the true top, and the gap of 1.0 eV is HSE06's by our DFT code. These values leave out spin–orbit coupling, which narrows the ground state's gap by 0.25 eV.", "The defect is neutral at every Fermi level, with no level found in the gap. No positive state was found to be stable in the gap. No negative state was found to be stable in the gap.", "Counting from the valence-band top, the study from r²SCAN+rVV10's energies, in the same gap, has no level in the gap.", "At a charge of 0, it has 4 Te at 2.66 Å, where Hg had 4 Te at 2.81 Å.", "The remaining notes are on the crystal's structure and ground state.", "Another structure of this formula, one built by analogy in space group I-42d, lies 8 meV per atom below the crystal."], "on_the_method": {"known_error": "This sort of defect wasn't checked systematically, but donors' levels deeper than 0.1 eV were 0.3 eV from measured ones on average, and anion vacancies' 0.5 eV."}}, "run_times": {"this_property": ["Our DFT code, r²SCAN single point, 2 runs (4 atoms): 7 s (72 k-points) and 8 s (294 k-points) on 4 vCPUs (AMD EPYC).", "Our DFT code, r²SCAN single point with band energies, 2 runs (4 atoms, 245 k-points): 7 s (bands at 3 k-points) and 15 s (bands at 100 k-points) on 4 vCPUs (AMD EPYC).", "Our DFT code, HSE06 single point (4 atoms, 108 k-points): 26 s on 16 vCPUs (Intel Xeon).", "Our DFT code, r²SCAN single point with band energies (4 atoms, 245 k-points, bands at 4 k-points): 8 s on 4 vCPUs (Intel Xeon).", "Our DFT code, r²SCAN DFPT Γ-point phonons, permittivity and Born charges with their ground state (4 atoms, 294 k-points, further k-points of its own for the field's response): 88 s on 16 vCPUs (Intel Xeon).", "pydefect, finite-size charge corrections, 13 runs: 3 to 4 s each on 4 vCPUs (Intel Xeon), summing to 46 s.", "Its runs, timed or not, include those on the perfect crystal, and the semilocal search for the defect's structures."]}}